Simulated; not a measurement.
{"formula": "Rh3Te2", "space_group": "Ibam", "property": "electric field gradients and quadrupole couplings", "method": {"name": "r²SCAN", "program": "dft", "known_error": "In our tests on 74 crystals, 83 quadrupole couplings of various elements lay typically 10% from the measured ones, and within 25% four times in five, though small ones can be far off."}, "notes": ["The gradients are for atoms at rest. Vzz is the tensor's principal value of largest size. A site's number counts its element's sites in the structure's order.", "Spin–orbit coupling is left out, which can move the gradients at and beside Te. In our tests it moved some heavy elements' by next to nothing, and Bi's in Bi₂Se₃ by over half."], "caution": "Some of these results are doubtful; see the notes after them.", "structure": {"cell": {"a": 6.423, "b": 10.773, "c": 5.295}, "sites": [["Rh", "4a", 0, 0, 0.25], ["Rh", "8j", 0.1319, 0.3927, 0], ["Te", "8j", 0.2414, 0.15, 0]], "relaxed_in": "r²SCAN", "starting_structure": "a calculated one from the Alexandria database"}, "values": {"sites": {"Rh1": {"Vzz_1e21_V_per_m2": -4.05, "asymmetry": 0.89, "Vzz_axis": "along c (towards a neighbouring Rh)"}, "Rh2": {"Vzz_1e21_V_per_m2": 6.84, "asymmetry": 0.27, "Vzz_axis": "along c"}, "Te": {"Vzz_1e21_V_per_m2": 11.9, "asymmetry": 0.07}}}, "ground_state": {"method": "r²SCAN", "program": "dft", "energy_above_hull_meV_per_atom": 32, "magnetic_order": "none"}, "notes_on_the_results": {"notes": ["By Löwdin's projections, Rh1's d orbitals hold 8.45 electrons, and dxy + dx²−y² − (dxz + dyz)/2 − dz² is +0.14, with z along the axis of Vzz; Rh2's d orbitals hold 8.49 electrons, and dxy + dx²−y² − (dxz + dyz)/2 − dz² is +0.05, with z along the axis of Vzz. These counts move charge from anions to cations, so they compare only between sites with like neighbours, and to about 0.03 electron. A positive imbalance makes Vzz more positive, but uneven p orbitals, which aren't counted, often outweigh it.", "At Te, a coarser mesh of k-points may change the gradient by up to a quarter, or by 0.04 × 10²¹ V/m² where it is small.", "Where the asymmetry is near 1, Vzz's sign and axis say little.", "The remaining notes are on the crystal's structure and ground state.", "Another structure of this formula, one from Alexandria in space group P2_1/m, lies 22 meV per atom below the crystal."]}, "run_times": {"this_property": ["r²SCAN single point with electric field gradients, 2 runs (10 atoms): 19 s (2,400 k-points) and 21 s (960 k-points) on 16 vCPUs.", "r²SCAN single point (10 atoms, 576 k-points): 27 s on 4 vCPUs (AMD EPYC).", "Together these used 12 vCPU-minutes."]}}